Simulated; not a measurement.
{"material": "amorphous SnO₂", "defect": "H in place of O", "method": "These results are calculated by density functional theory, in the hybrid HSE06 unless a key names another functional. The film is modelled by 6 periodic cells, with no surface, which were chosen from 8 for a low energy and a wide gap. First the learned potential PET-MAD-S 1.6 quenched them from the melt at about 60 K/ps, with springs to keep hot anions from pairing. r²SCAN then aged each by keeping whichever of over 100 local disturbances lowered it, and r²SCAN+rVV10 relaxed it to zero stress. Plain r²SCAN then relaxed its atoms once more. Each site is a random O atom of a cell. The film only relaxes about the defect, and isn't melted or annealed with it, so an impurity that was there during growth may be bonded otherwise. Our plane-wave PAW DFT code relaxed each charge at fixed volume and spin, first in r²SCAN (500 eV) from distorted starts and from the neighbouring charges' structures, and then in HSE06 (450 eV) from the best of those, at the k-point (¼, ¼, ¼), with Γ too for the band edges. Spin–orbit coupling and zero-point motion are left out. Charged cells have Kumagai and Oba's correction, and vertical levels that of Gake et al., both in our own code, with the film's dielectric constants from perturbation theory in r²SCAN, at Γ in one to three of its cells.", "known_error": "In our tests, mostly on vacancies, H and main-group guests in oxides and nitrides, a site's thermodynamic level in HSE06 moved by 0.05 eV in VASP at the same structures (root mean square), by 0.2 in a cell four times as large, and by 0.2 with 60% more starts, which moved a mean of six sites by 0.1. Most hardly moved, and a few by 1 eV or more. Those starts moved HSE06's vertical levels by 0.4 eV, and formation energies in both HSE06 and r²SCAN by 0.2, apart from two sites in Si₃N₄. Where we compared them, HSE06's gaps of such cells lay from about 1.5 eV under measured ones (SiO₂ and AlN) to about 1 over (Nb₂O₅), so whether a level near an edge is in a real film's gap isn't settled.", "check_against_measurements": "In HSE06, eleven vertical levels in amorphous oxides were 0.9 eV from measured absorption, photoemission and detrapping energies (root mean square), which misses our bar of 0.6, though an absorption also has the attraction that these leave out. The error in a change was 1.2 eV, against 2.1 for predicting none. HSE06's thermodynamic levels in two silicate glasses failed against redox potentials in melts: under 80% of pairs were in order, and changes were worse than predicting none. A melt compensates each charge and these cells don't, and the errors follow the defect's charge, by about 1 eV for each unit.", "definitions": "A level is the Fermi level at which two relaxed charges are equal in energy, whatever barrier lies between them. A vertical level keeps the atoms of its first charge, and has no attraction between electron and hole. Each method's edges are its own highest filled and lowest empty levels of the same cell with nothing added. They can be tail states, and they and the film's own traps can lie on the miscoordinated atoms that a fast quench leaves. U is the level at which a charge gains an electron less that at which it loses one. It is given only at sites where every carrier is on or beside the defect, so its mean needn't be the difference of the mean levels. A carrier counts as spread if under about half of it lies in a sphere of 15 atoms' volume. So small a cell can't hold a shallow, hydrogen-like state. A state with no unpaired electron is spin-restricted. Each method has its own state of each charge, which is the lowest that it found, except that one with a spread carrier has to be 0.7 eV lower to count, and one with a carrier trapped elsewhere 0.5 eV. Charges that weren't tried can be lower, as the film itself can trap further carriers. A bond is any contact within 0.45 Å of the covalent radii's sum that no third atom bridges at over 80°. Formation energies have the Fermi level at the method's own valence edge, and exchange atoms with H₂ molecules and O₂ molecules. They leave out what the glass itself gained, where undoing the defect shows a gain. An atom's spin or share is that in its Voronoi cell.", "charges_tried": ["+1", "0", "−1"], "site": "2 of 6", "place_angstrom": [7.83, -0.03, 3.62], "bonds_of_the_O_that_was_there_in_r2scan": "Sn at 2.02, Sn at 2.07, Sn at 2.20 Å", "the_host_cells_atoms_by_number_of_bonds_in_r2scan": {"O": {"2": 4, "3": 56, "4": 10}, "Sn": {"5": 3, "6": 23, "7": 9}}, "structure_before_relaxing_made_from_the_r2scan_host": {"lattice_angstrom": [[10.684, 0.079, 0.091], [0.08, 10.885, -0.534], [0.09, -0.547, 10.943]], "positions_angstrom": {"O1": [8.54, 5.95, 9.54], "O2": [9.64, 9.65, 10.54], "O3": [2.0, 9.59, 6.61], "O4": [3.53, 5.63, 8.74], "O5": [5.87, 1.41, 10.62], "O6": [6.85, 0.11, 1.26], "O7": [3.87, 0.98, 1.04], "O8": [8.91, 6.04, 1.43], "O9": [4.25, 3.49, 10.02], "O10": [4.95, 7.93, 4.09], "O11": [1.84, 1.67, 6.07], "O12": [7.99, 8.51, 0.15], "O13": [8.83, 10.23, 6.67], "O14": [2.06, 0.23, 3.37], "O15": [10.3, 2.63, 3.07], "O16": [9.16, 7.64, 7.23], "O17": [1.13, 5.46, -0.35], "O18": [10.37, 3.08, 8.44], "O19": [6.33, 6.54, 7.89], "O20": [7.32, 1.77, 6.34], "O21": [7.61, 7.57, 5.33], "O22": [5.47, 6.43, 10.62], "O23": [8.42, 0.75, 9.79], "O24": [5.09, 8.65, 7.17], "O25": [8.56, 5.65, 3.9], "O26": [0.25, 7.4, 5.25], "O27": [2.28, 2.73, 3.47], "O28": [2.45, 8.67, 4.12], "O29": [8.01, 2.98, 4.08], "O30": [2.71, 10.86, 9.08], "O31": [10.23, 0.19, 2.75], "O32": [5.16, 9.18, 9.87], "O33": [2.99, 7.88, 9.74], "O34": [8.17, 4.74, 6.55], "O35": [3.17, 7.04, 6.53], "O36": [9.96, 8.47, 2.33], "O37": [4.56, 3.54, 1.83], "O38": [2.04, 3.08, 0.85], "O39": [3.33, 5.92, 1.43], "O40": [6.21, 5.95, 1.94], "O41": [7.56, 8.81, 8.74], "O42": [4.84, 2.38, 5.44], "O43": [2.49, 4.12, 6.51], "O44": [5.7, 3.92, 7.39], "O45": [1.6, 10.46, 0.39], "O46": [0.34, 8.66, 8.39], "O47": [0.48, 5.07, 2.32], "O48": [5.03, 0.73, 3.43], "O49": [10.56, 10.27, 4.71], "O50": [9.55, 3.29, 11.33], "O51": [2.69, 5.81, 3.93], "O52": [1.7, 7.96, 1.78], "O53": [6.39, -0.06, 8.2], "O54": [0.21, 0.35, 8.24], "O55": [5.79, 5.1, 4.61], "O56": [9.85, 1.99, 6.09], "O57": [2.15, 2.53, 8.98], "O58": [0.2, 1.68, 0.08], "O59": [10.86, 7.25, 10.48], "O60": [7.4, 2.97, 1.64], "O61": [6.3, 10.06, 5.16], "O62": [7.15, 8.34, 2.58], "O63": [0.75, 5.83, 7.62], "O64": [4.14, 1.62, 8.04], "O65": [10.81, 4.8, 5.43], "O66": [3.81, -0.05, 5.98], "O67": [7.86, 2.95, 8.66], "O68": [4.33, 9.07, 1.82], "O69": [6.73, 4.84, -0.43], "Sn70": [3.39, 7.47, 2.79], "Sn71": [6.72, -0.47, 10.16], "Sn72": [9.26, 6.26, 5.73], "Sn73": [3.28, 1.38, 4.55], "Sn74": [2.43, 4.4, 2.45], "Sn75": [11.27, 3.11, 10.31], "Sn76": [6.7, 6.65, 3.78], "Sn77": [5.98, 9.79, 3.19], "Sn78": [-0.05, 9.17, 6.4], "Sn79": [3.5, 9.87, 0.16], "Sn80": [9.11, 4.2, 2.53], "Sn81": [7.84, 2.51, 10.61], "Sn82": [1.68, 6.39, 9.24], "Sn83": [3.55, 2.18, -0.57], "Sn84": [7.34, 6.72, 0.41], "Sn85": [6.68, 3.61, 5.5], "Sn86": [8.7, 9.86, 1.45], "Sn87": [0.61, 3.25, 6.6], "Sn88": [1.08, 1.45, 1.98], "Sn89": [4.81, 7.34, 8.83], "Sn90": [10.78, 6.82, 1.3], "Sn91": [2.24, 0.61, 7.71], "Sn92": [4.94, 5.12, 0.56], "Sn93": [7.27, 4.88, 8.37], "Sn94": [0.85, 9.46, 3.05], "Sn95": [3.68, 8.76, 5.74], "Sn96": [0.62, 10.27, 9.58], "Sn97": [3.81, 3.76, 8.0], "Sn98": [8.89, 1.33, 7.81], "Sn99": [5.7, 1.81, 1.82], "Sn100": [1.74, 5.98, 5.78], "Sn101": [5.56, 0.88, 6.69], "Sn102": [9.27, 7.87, 9.33], "Sn103": [7.16, 8.94, 6.75], "Sn104": [9.19, 1.29, 4.32], "H105": [7.83, -0.03, 3.62]}}, "gap_in_hse06_ev": 2.18, "gap_in_r2scan_ev": 1.09, "levels": [{"charges": "+1/0", "above_valence_edge_in_hse06_ev": null, "below_conduction_edge_in_hse06_ev": null, "notes_on_hse06": ["Here there is no value, as a carrier is spread over the cell at charge 0."]}, {"charges": "0/−1", "above_valence_edge_in_hse06_ev": null, "below_conduction_edge_in_hse06_ev": null, "notes_on_hse06": ["Here there is no value, as a carrier is spread over the cell at charge 0 and −1."]}], "states_in_hse06": [{"charge": "+1", "unpaired_electrons": 0, "lowest_of_the_charges_tried_at_fermi_levels": "throughout the gap", "formation_energy_in_hse06_ev": -0.03, "formation_energy_in_r2scan_ev": 1.16, "correction_included_in_hse06_ev": 0.02, "bonds_of_the_added_H": "Sn at 1.69 Å", "unpaired_electrons_tried_in_either_method": [0], "starts": {"HSE06": 1, "r²SCAN": 6}, "largest_force_ev_per_angstrom": 0.029, "relaxed_positions_of_atoms_that_moved_over_0.15_angstrom": {"O6": [7.01, 0.2, 1.29], "O31": [10.06, 0.16, 2.76], "O40": [6.2, 6.18, 1.94], "O61": [6.46, 10.14, 5.07], "O62": [7.28, 8.88, 2.62], "O66": [3.95, -0.16, 5.68], "Sn77": [5.67, 9.75, 3.23], "Sn83": [3.51, 2.22, -0.44], "Sn104": [9.14, 1.43, 4.34], "H105": [7.92, 0.27, 4.23]}}, {"charge": "0", "unpaired_electrons": 1, "carriers": "some spread over the cell", "bonds_of_the_added_H": "Sn at 1.69 Å", "atoms_with_most_spin": [{"atom": "Sn99", "spin": 0.04, "from_the_added_atom_angstrom": 3.6, "bonds": "O at 2.04, O at 2.06, O at 2.07, O at 2.12, O at 2.15, O at 2.16 Å"}], "unpaired_electrons_tried_in_either_method": [1], "starts": {"HSE06": 2, "r²SCAN": 10}, "largest_force_ev_per_angstrom": 0.009, "relaxed_positions_of_atoms_that_moved_over_0.15_angstrom": {"O6": [6.99, 0.19, 1.32], "O31": [10.06, 0.16, 2.76], "O40": [6.2, 6.18, 1.94], "O62": [7.3, 8.84, 2.64], "O66": [3.87, -0.1, 5.84], "Sn77": [5.69, 9.74, 3.2], "H105": [7.92, 0.26, 4.25]}}, {"charge": "−1", "unpaired_electrons": 0, "carriers": "some spread over the cell", "bonds_of_the_added_H": "Sn at 1.69 Å", "other_minima": [{"uncorrected_energy_over_this_in_hse06_ev": 0.68, "unpaired_electrons": 2}], "unpaired_electrons_tried_in_either_method": [0, 2], "starts": {"HSE06": 2, "r²SCAN": 15}, "largest_force_ev_per_angstrom": 0.03, "relaxed_positions_of_atoms_that_moved_over_0.15_angstrom": {"O6": [7.0, 0.18, 1.35], "O31": [10.06, 0.15, 2.77], "O40": [6.2, 6.17, 1.94], "O62": [7.31, 8.8, 2.66], "Sn77": [5.7, 9.72, 3.19], "H105": [7.91, 0.27, 4.24]}}]}